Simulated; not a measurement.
{"formula": "Na3ReO5", "space_group": "P3_121", "property": "elastic stiffness", "method": {"name": "r²SCAN, from the stresses under strains of about 1% with the atoms relaxed, at 0 K", "program": "dft", "known_error": "In our tests of r²SCAN on semiconductors and insulators without moments, the bulk modulus was typically 6% from the measured one (167 crystals), and the shear modulus 4%, mostly too high (57)."}, "notes": ["The constants are the independent ones, in Voigt's notation, with x along a and y in the plane of a and b.", "The first three moduli are a polycrystal's, as Hill's means of Reuss's and Voigt's bounds, and they give the sound speeds and the Debye temperature. The hydrostatic bulk modulus is a single crystal's, in the limit of zero pressure. The minimum conductivity is Cahill's estimate of what vibrations alone would carry in the same solid fully disordered, at high temperature, and isn't the crystal's.", "An elastically stable crystal can still have unstable vibrations.", "The values leave out spin–orbit coupling.", "The remaining notes are on the crystal's structure and ground state.", "A measured crystal that otherwise matches it is reported with a distortion to a lower symmetry, which the calculated one lacks.", "The gap in r²SCAN is typically 20 to 30% too narrow, by our tests."], "structure": {"cell": {"a": 5.492, "c": 13.563}, "sites": [["Na", "3a", 0.2772, 0, "1/3"], ["Na", "6c", 0.0755, 0.3771, 0.9175], ["Re", "3b", 0.3773, 0, "5/6"], ["O", "3b", 0.7003, 0, "5/6"], ["O", "6c", 0.1605, 0.8372, 0.9405], ["O", "6c", 0.1675, 0.6609, 0.7705]], "relaxed_in": "r²SCAN", "starting_structure": "a measured one from the Crystallography Open Database"}, "values": {"bulk_modulus_GPa": 50.4, "shear_modulus_GPa": 23.6, "young_modulus_GPa": 61.3, "poisson_ratio": 0.3, "elastically_stable": true, "elastic_constants_GPa": {"C11": 87.1, "C12": 35.2, "C13": 33.4, "C33": 76.5, "C44": 22.2, "C14": 4.1}, "density_g_per_cm3": 4.71, "hydrostatic_bulk_modulus_GPa": 50.2, "bulk_modulus_bounds_GPa": [50.2, 50.5], "shear_modulus_bounds_GPa": [23.3, 24.0], "universal_anisotropy_index": 0.15, "bulk_over_shear_modulus": 2.13, "young_moduli_along_x_y_z_GPa": [65.4, 65.4, 58.3], "linear_compressibilities_along_x_y_z_per_TPa": [6.05, 6.05, 7.79], "longitudinal_sound_speed_km_per_s": 4.17, "transverse_sound_speed_km_per_s": 2.24, "mean_sound_speed_km_per_s": 2.5, "debye_temperature_K": 316, "minimum_lattice_thermal_conductivity_W_per_m_K": 0.86}, "ground_state": {"method": "r²SCAN", "program": "dft", "energy_above_hull_meV_per_atom": 0, "magnetic_order": "none"}, "notes_on_the_results": {"notes": ["The remaining notes are on the crystal's structure and ground state.", "The crystal's relaxation began in space group P3_1 with 27 atoms in the primitive cell, and ended within 0.03 Å of the higher symmetry of space group P3_121."]}, "run_times": {"this_property": ["r²SCAN relaxation in a fixed cell for the elastic constants, 5 runs (27 atoms, 75 k-points): from 12 s (1 step) to 71 s (7 steps) on 16 vCPUs (AMD EPYC), summing to 4.1 min."]}}